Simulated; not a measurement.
{"formula": "CsK4ReO6", "space_group": "C2/m", "property": "orbital make-up of the electronic states", "method": {"name": "r²SCAN, with Löwdin's projections of the states", "program": "our DFT code", "known_error": "In our tests on 61 crystals, our DFT code and VASP agreed within 0.05 eV on a centre and 1 point on a share nine times in ten, but another choice of orbitals often changes a share by 10 to 60% of itself, and typically moves a centre by 0.1 eV, or by 0.3 for an early metal's d and 0.7 for a metal's p."}, "notes": ["Our DFT code projects the states on free atoms' orbitals, made orthogonal by Löwdin's method, and our own script averages over energy, so counts and shares are approximate.", "A shell's centre is the mean energy of the middle 80% of its filled states, over all its element's atoms, and its marks are the means around their 10% and 90% points. Its count includes its share of the bonds, so a formally empty shell has one too.", "What a shell has below the lowest energy that is counted, as in the 2s bands of N, O and F, is left out, so its count can be short.", "Energies are from the valence-band top, and states are counted down to −12 eV, or −17 for Cs 5p and K 3p. A shell may have gaps between its marks, so its centre is a mean and needn't be a level. Weight in a distant band can pull a mark far out, and the centre too.", "The shares of the highest filled and the lowest empty state are means over any states that are degenerate with them. Those within 0.3 eV can differ, since a flatter band nearby can outweigh that state.", "The rest of the states lies in shells that aren't named, such as most elements' outer s, or in no orbital, as between the atoms. Most metals' empty p shells aren't projected on, so their neighbours' counts and shares take in part of that weight.", "The empty d shell of Cs isn't projected on, so the other atoms' shares take in part of that weight.", "These states are calculated without spin–orbit coupling, which would split Cs 5p and Re 5d.", "The remaining notes are on the crystal's structure and ground state.", "The gap in r²SCAN is typically 20 to 30% too narrow, by our tests."], "structure": {"cell": {"a": 6.487, "b": 10.853, "c": 6.292, "beta": 106.09}, "sites": [["Cs", "2a", 0, 0, 0], ["K", "4g", 0, 0.3413, 0], ["K", "4h", 0, 0.1662, 0.5], ["Re", "2d", 0, 0.5, 0.5], ["O", "4i", 0.3164, 0, 0.6891], ["O", "8j", 0.1708, 0.3763, 0.6779]], "relaxed_in": "r²SCAN", "starting_structure": "a calculated one from the Open Quantum Materials Database"}, "values": {"filled_shells": {"Cs 5p": {"electrons_per_atom": 5.9, "centre_eV": -7.73, "lower_mark_eV": -7.9, "upper_mark_eV": -6.7}, "K 3p": {"electrons_per_atom": 6.0, "centre_eV": -12.47, "lower_mark_eV": -13.1, "upper_mark_eV": -11.9}, "Re 5d": {"electrons_per_atom": 3.8, "centre_eV": -4.21, "lower_mark_eV": -4.5, "upper_mark_eV": -3.9}, "O 2p": {"electrons_per_atom": 5.0, "centre_eV": -1.6, "lower_mark_eV": -4.3, "upper_mark_eV": -0.2}}, "shares_within_0.3_eV_of_the_valence_band_top_percent": {"O 2p": 97, "the rest": 3}, "shares_within_0.3_eV_of_the_conduction_band_bottom_percent": {"Re 5d": 50, "O 2p": 35, "the rest": 15}, "shares_of_the_highest_filled_state_percent": {"O 2p": 97, "the rest": 3}, "shares_of_the_lowest_empty_state_percent": {"Re 5d": 47, "O 2p": 28, "the rest": 25}}, "ground_state": {"method": "r²SCAN", "program": "our DFT code", "energy_above_hull_meV_per_atom": 15, "magnetic_order": "none"}, "notes_on_the_results": {"notes": ["The highest energy at which Cs 5p holds most of the states is −7.37 eV, and the next band begins 2.70 eV above that. The highest energy at which K 3p holds most of the states is −11.82 eV, and the next band begins 3.85 eV above that."]}, "run_times": {"this_property": ["Our DFT code, r²SCAN single point with density of states (12 atoms, 100 k-points, 900-point k-mesh for the density of states): 29 s on 16 vCPUs (Intel Xeon)."]}}